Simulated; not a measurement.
{"formula": "CrTaS4", "space_group": "P2/m", "property": "electric field gradients and quadrupole couplings", "method": {"name": "r²SCAN+rVV10", "program": "dft", "known_error": "In our tests on 74 crystals, none a known magnet or with a U, 83 quadrupole couplings lay typically 10% from the measured ones, but small ones can be far off, and in four salts with nearly degenerate d orbitals Fe's Mössbauer splittings were mostly 1.6 to 3 times too large."}, "notes": ["The gradients are for atoms at rest. Vzz is the tensor's principal value of largest size. A coupling is the size of eQVzz/h, for the isotope's tabulated quadrupole moment Q (Stone, IAEA, INDC(NDS)-0833, 2021). A site's number counts its element's sites in the structure's order.", "Spin–orbit coupling is left out, which can move the gradients at and beside Ta. In our tests it moved some heavy elements' by next to nothing, and Bi's in Bi₂Se₃ by over half.", "The gradients are those of the magnetic state, whose order, uneven filling of the orbitals or slight distortion can give a site a gradient or an asymmetry that the structure's symmetry forbids. Where it makes a site's atoms differ, the largest is given. An NQR line leaves out the hyperfine field of that order, which would split it.", "The remaining notes are on the crystal's structure and ground state.", "r²SCAN+rVV10 can give a metal moments that are too large, or that the real one lacks, and can choose the wrong order."], "caution": "Some of these results are doubtful; see the notes after them.", "structure": {"cell": {"a": 5.83, "b": 3.44, "c": 6.241, "beta": 107.82}, "sites": [["Cr", "1a", 0, 0, 0], ["Ta", "1e", 0.5, 0.5, 0], ["S", "2m", 0.2507, 0, 0.7572], ["S", "2n", 0.2375, 0.5, 0.2344]], "relaxed_in": "r²SCAN+rVV10", "starting_structure": "a calculated one from the Alexandria database"}, "values": {"sites": {"Cr": {"Vzz_1e21_V_per_m2": 2.52, "asymmetry": 0.68, "isotope": "53Cr", "quadrupole_coupling_size_MHz": 9.13, "highest_NQR_line_MHz": 4.91}, "Ta": {"Vzz_1e21_V_per_m2": -13.6, "asymmetry": 0.88, "isotope": "181Ta", "quadrupole_coupling_size_MHz": 1043, "highest_NQR_line_MHz": 205}, "S1": {"Vzz_1e21_V_per_m2": -2.01, "asymmetry": 0.97, "isotope": "33S", "quadrupole_coupling_size_MHz": 3.37, "highest_NQR_line_MHz": 1.93}, "S2": {"Vzz_1e21_V_per_m2": -4.4, "asymmetry": 0.5, "Vzz_axis": "towards a neighbouring Ta", "isotope": "33S", "quadrupole_coupling_size_MHz": 7.39, "highest_NQR_line_MHz": 3.84}}}, "ground_state": {"method": "r²SCAN+rVV10", "program": "dft", "energy_above_hull_meV_per_atom": 12, "magnetic_order": "antiferromagnetic"}, "notes_on_the_results": {"notes": ["By Löwdin's projections, S1's p orbital along the axis of Vzz holds 1.54 electrons, and the two across it 1.47 each on average; S2's p orbital along the axis of Vzz holds 1.59 electrons, and the two across it 1.50 each on average. These counts move charge from anions to cations, so they compare only between sites with like neighbours, and to about 0.03 electron. In our tests an imbalance of under 0.2 electron followed the gradient poorly.", "At Cr and Ta, a coarser mesh of k-points may change the gradient by up to a quarter, or by 0.04 × 10²¹ V/m² where it is small.", "Where the asymmetry is near 1, Vzz's sign and axis say little.", "The remaining notes are on the crystal's structure and ground state.", "The crystal lies 12 meV per atom above another structure of this formula, one built by analogy in space group C2.", "The ground state's bands, in r²SCAN+rVV10, touch or overlap only slightly, and that functional can close a real gap."]}, "run_times": {"this_property": ["r²SCAN+rVV10 single point with electric field gradients, 2 runs (12 atoms, spin-polarised): 24 s (378 k-points) and 37 s (770 k-points) on 16 vCPUs (AMD EPYC).", "r²SCAN+rVV10 single point (12 atoms, 384 k-points, spin-polarised): 27 s on 16 vCPUs (AMD EPYC).", "Together these used 23 vCPU-minutes."]}}